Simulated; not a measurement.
{"formula": "GeAs2Te4", "space_group": "R-3m", "property": "spin–orbit splittings at the band edges", "method": {"name": "r²SCAN with spin–orbit coupling", "program": "dft", "known_error": "In our tests on 11 semiconductors with no atom heavier than tellurium, r²SCAN's split-off energies were typically 5% under the measured ones (in Carrier and Wei, arXiv:cond-mat/0403409), while its gaps are usually too narrow, and its spin splittings have had only one test against measurement (Sakano et al., arXiv:1205.3005)."}, "notes": ["The bands, and so the gap, were made self-consistent with spin–orbit coupling, with no atom moved.", "The crystal has an inversion, which with time reversal keeps every level twofold, so no band's spins are split.", "Coordinates of k are in the reciprocal axes of the conventional cell.", "The remaining notes are on the crystal's structure and ground state.", "The ground state's two gaps alone don't show whether spin–orbit coupling has inverted the bands.", "With spin–orbit coupling a gap in r²SCAN+rVV10 is usually too narrow, unless the bands are inverted, so it needn't be nearer the real one than the gap without."], "caution": "Some of these results are doubtful; see the notes after them.", "structure": {"cell": {"a": 4.094, "c": 39.771}, "sites": [["Ge", "3a", 0, 0, 0], ["As", "6c", 0, 0, 0.4237], ["Te", "6c", 0, 0, 0.1295], ["Te", "6c", 0, 0, 0.2896]], "relaxed_in": "r²SCAN+rVV10", "starting_structure": "a calculated one from the Materials Project"}, "values": {"r²SCAN_gap_without_the_coupling_eV": 0.26, "r²SCAN_gap_with_the_coupling_eV": 0.1, "valence_top_at": "near k = (0.16, 0, 0.81)", "conduction_bottom_at": "zone-boundary point k = (0, 0, 1.5)", "valence_spin_splitting_meV": 0, "valence_spin_splitting_coefficient_α_eV_Å": 0, "conduction_spin_splitting_meV": 0, "conduction_spin_splitting_coefficient_α_eV_Å": 0}, "ground_state": {"method": "r²SCAN+rVV10", "program": "dft", "energy_above_hull_meV_per_atom": 22, "magnetic_order": "none"}, "notes_on_the_results": {"notes": ["In so narrow a gap the coupling may have inverted the bands, which this calculation doesn't check.", "Without the coupling, neither edge is a threefold level that lies clear of the other bands, so no split-off energy is given.", "The remaining notes are on the crystal's structure and ground state.", "In r²SCAN+rVV10, a gap as narrow as this crystal's is often half the real one, or less."]}, "run_times": {"this_property": ["r²SCAN single point, 2 runs (7 atoms): 2 s (64 k-points) and 6 s (256 k-points) on 4 vCPUs (AMD EPYC).", "r²SCAN single point with band energies, 5 runs (7 atoms, 128 k-points): from 4 s (bands at 11 k-points) to 17 s (bands at 90 k-points) on 4 vCPUs, summing to 45 s.", "r²SCAN+SOC single point with band energies (7 atoms, 100 k-points, with a search for the band edges): 2.0 min on 16 vCPUs (AMD EPYC).", "Together these used 35 vCPU-minutes."]}}